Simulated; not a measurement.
{"formula": "Ca3Si2O7", "space_group": "P2_1/c", "property": "surface energy and band edges", "of": {"face": "(0 0 1)", "termination": "O, with Ca at 0.59 Å and SiO2 at 1.52 Å beneath it as cut"}, "method": {"name": "r²SCAN on a slab", "program": "dft"}, "notes": ["The cut isn't flat, but goes round some atoms.", "The cut breaks 22.9 Ca–O (2.28 to 2.66 Å) bonds per nm², for the two new faces together.", "The slab is bare and stoichiometric. A learned potential (PET-OMat) chose its cut and starting positions, from which r²SCAN relaxed it, with its middle held.", "The remaining notes are on the crystal's structure and ground state.", "The gap in r²SCAN is typically 20 to 30% too narrow, by our tests."], "caution": "Some of these results are doubtful; see the notes after them.", "values": {"surface_energy_J_per_m2": null, "ionisation_energy_eV": null, "electron_affinity_eV": null}, "structure": {"cell": {"a": 7.859, "b": 8.89, "c": 10.56, "beta": 119.5}, "sites": [["Ca", "4e", 0.2094, 0.0751, 0.1684], ["Ca", "4e", 0.285, 0.0929, 0.8411], ["Ca", "4e", 0.2896, 0.5587, 0.0089], ["Si", "4e", 0.0161, 0.2156, 0.4102], ["Si", "4e", 0.4324, 0.734, 0.296], ["O", "4e", 0.0266, 0.1036, 0.9015], ["O", "4e", 0.0671, 0.163, 0.5729], ["O", "4e", 0.1568, 0.1415, 0.3569], ["O", "4e", 0.21, 0.6542, 0.2029], ["O", "4e", 0.4213, 0.6021, 0.857], ["O", "4e", 0.451, 0.1021, 0.089], ["O", "4e", 0.4924, 0.2391, 0.3217]], "relaxed_in": "r²SCAN", "starting_structure": "a measured one from the Crystallography Open Database", "slab": {"atoms": 144, "thickness_A": 27.6, "surface_cell": {"a": 7.86, "b": 8.89, "gamma": 90.0}}}, "ground_state": {"method": "r²SCAN", "program": "dft", "energy_above_hull_meV_per_atom": 5, "magnetic_order": "none"}, "notes_on_the_results": {"notes": ["More than 3.5 Å below the face, neighbouring atoms move 0.6 Å against each other as the slab relaxes, so it may no longer be a piece of this crystal. So its figures are unreliable, and none is given as a value."], "on_the_method": {"known_error": "None applies, since it gives no value."}}, "run_times": {"this_property": ["The learned potential PET-OMat, first guess at the structure, which DFT may not use (48 atoms): 12 s on 4 vCPUs (Intel Xeon).", "The learned potential PET-OMat, screening and relaxations of candidate slabs, 4 runs: from 5.2 min (at most 128 atoms, 1 face) to 14 min (at most 200 atoms, 6 faces) on 16 vCPUs (AMD EPYC), summing to 34 min.", "r²SCAN relaxation in a fixed cell, 8 runs (cell with vacuum): from 4.4 min (96 atoms, 6 k-points, 7 steps) to 21 min (144 atoms, 6 k-points, 11 steps) on 16 vCPUs, summing to 82 min.", "r²SCAN single point, 14 runs: from 9 s (48 atoms, 3×3×3 k-mesh) to 3.7 min (144 atoms, 9 k-points, cell with vacuum) on 16 vCPUs (AMD EPYC), summing to 20 min.", "r²SCAN single point with band energies, 4 runs (144 atoms, 9 k-points, cell with vacuum): from 7.8 min (bands at 17 k-points) to 24 min (bands at 20 k-points) on 16 vCPUs (AMD EPYC), summing to 62 min.", "r²SCAN single point with band energies, 2 runs (48 atoms, 12 k-points, bands at 1 k-point): 22 to 23 s each on 4 vCPUs (AMD EPYC).", "HSE06 single point, 2 runs: 2.7 min (48 atoms, 12 k-points) and 64 min (96 atoms, 4 k-points, cell with vacuum) on 16 vCPUs (AMD EPYC).", "HSE06 single point, 2 runs (96 atoms, 4 k-points, cell with vacuum): 86 min to 1.7 h each on 32 vCPUs (AMD EPYC).", "Together these used 171 vCPU-hours.", "These runs were for 4 cuts of its faces together."]}}